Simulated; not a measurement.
{"formula": "Co2PuI8", "space_group": "P-1", "property": "relaxed structure and formation energy", "method": {"name": "r²SCAN+U+rVV10 (U = 2.3 eV on Co)", "program": "dft", "known_error": "On oxides and halides with a U in our tests, it missed measured formation enthalpies by 0.03 eV per atom and volumes by 2% on average. Its competing phases and elements may have used any of our builds. Put on one zero, their energies agreed within 0.13 meV per atom in nine of ten, but about one magnetic run in fifty ended in another state."}, "notes": ["A learned potential took the relaxation's first steps, and DFT finished it. No distortion of lower symmetry was looked for, except any that an order of spins or orbitals brings, so the crystal may be unstable against one.", "The values with spin–orbit coupling rest on a further run, with no atom moved and the spins started along c. All the others leave it out. With Pa to Cm we haven't tested the coupling's effect on the formation energy against measurement, and it can differ much between functionals and between programs.", "The hull is built from a list of measured and predicted phases of these elements, in the same method. Most of those were relaxed by a learned potential and then loosely by DFT, which in a few left the potential's cell as it was.", "The energies of the metals with a U, and of O₂, F₂ and Cl₂, each have a shift that is fitted to measured formation enthalpies.", "The density takes Pu's mass number as 244.", "The states at the Fermi level are averaged over about 0.1 eV.", "A label such as I1 counts that element's sites, in the structure's order.", "Our list of phases has no other structure of this formula, so none was compared.", "A partly filled 5f shell has several states in r²SCAN, and a calculation can end in one that is up to 0.1 eV per atom above the lowest, with another gap and another ranking of the magnetic orders. An order of the 5f electrons can distort a crystal far more here than it really does: in our tests it strained a cubic one by 3.5%.", "The moments on plutonium are the spins alone, without the orbital moment, which opposes the spin and is usually as large or larger. The real moments on plutonium, and their order, may be quite different, or they may vanish. With five 5f electrons plutonium's real moment is about 1 μB at most, and with six it is zero, so a larger spin here doesn't mean a larger real moment.", "Plutonium has no stable isotope, so this crystal is radioactive.", "r²SCAN puts the filled 5f levels of plutonium too high and the empty ones too low, which can close a gap, and then makes its magnetic order unreliable.", "r²SCAN+U+rVV10 can choose the wrong magnetic order, or give one to a crystal that really has none."], "caution": "Some of these results are doubtful; see the notes after them.", "values": {"formation_energy_eV_per_atom": -0.592, "energy_above_hull_meV_per_atom": 72, "band_gap_eV": 0.0, "states_at_fermi_level_per_eV_per_atom": 0.57, "unenhanced_sommerfeld_coefficient_mJ_per_K2_per_mol_of_atoms": 1.34, "density_g_per_cm3": 5.32, "volume_Å3_per_atom": 39.06, "magnetic_order": "ferromagnetic", "kind_of_order_is_decided_in_this_method": false, "net_moment_μB_per_formula_unit": 10.0, "formation_energy_with_spin_orbit_eV_per_atom": -0.588, "band_gap_with_spin_orbit_eV": 0.0, "states_at_fermi_level_with_spin_orbit_per_eV_per_atom": 0.46, "dimensions_of_bonding": 1, "is_polar": false, "nearest_neighbours_Å": {"Co–I": 2.52, "Pu–I": 3.02}, "neighbours": {"Co": "4 I (1 at 2.52, 1 at 2.63 and 2 at 2.64 Å) [CoI₄ tetrahedron, angles 106 to 112°]", "Pu": "6 I (2 at 3.02, 2 at 3.03 and 2 at 3.05 Å) [PuI₆ octahedron, angles 87 to 93°]", "I1": "1 Co at 2.63 Å and 1 Pu at 3.05 Å", "I2": "1 Co at 2.64 Å and 1 Pu at 3.02 Å", "I3": "1 Co at 2.64 Å and 1 Pu at 3.03 Å", "I4": "1 Co at 2.52 Å"}, "shortest_distances_of_other_pairs_Å": {"Co–Pu": 3.65}, "lowest_mixture_of_other_formulas": [{"formula": "CoI2", "space_group": "P-3m1", "share_of_atoms": 0.545, "formation_energy_eV_per_atom": -0.276, "structure_is_from": "the Materials Project"}, {"formula": "PuI3", "space_group": "Cmcm", "share_of_atoms": 0.364, "formation_energy_eV_per_atom": -1.414, "structure_is_from": "the Materials Project"}, {"formula": "I2", "share_of_atoms": 0.091}], "energy_above_that_mixture_meV_per_atom": 72}, "structure": {"cell": {"a": 6.911, "b": 7.3, "c": 8.518, "alpha": 89.6, "beta": 88.89, "gamma": 88.81}, "sites": [["Co", "2i", 0.3755, 0.1682, 0.2552], ["Pu", "1a", 0, 0, 0], ["I", "2i", 0.245, 0.8268, 0.7374], ["I", "2i", 0.2462, 0.8309, 0.2539], ["I", "2i", 0.2574, 0.3307, 0.9946], ["I", "2i", 0.2582, 0.3395, 0.4959]], "relaxed_in": "r²SCAN+U+rVV10 (U = 2.3 eV on Co)", "before_relaxation": {"source": "a calculated one from the Alexandria database", "space_group": "C2/m", "cell": {"a": 12.51, "b": 11.833, "c": 6.931, "beta": 91.63}, "sites": [["Co", "4i", 0.2006, 0, 0.6443], ["Pu", "2a", 0, 0, 0], ["I", "4i", 0.2001, 0, 0.2722], ["I", "4i", 0.3905, 0, 0.7522], ["I", "8j", 0.1056, 0.1799, 0.7582]]}}, "notes_on_the_results": {"notes": ["The crystal's relaxation moved far from the starting structure.", "The crystal's relaxation began in space group C2/m with 11 atoms in the primitive cell, and didn't keep that symmetry.", "Through its 4 I, Co shares an edge with 1 Pu, and a corner with 1 Pu. Through its 6 I, Pu shares edges with 2 Co, and corners with 2 Co.", "The strongest bonds, judged by their lengths, form chains, and the shortest contact between those is I–I at 4.12 Å.", "The formation energy is relative to Co's fitted energy, distorted δ-Pu (not its usual form, antiferromagnetic in r²SCAN+rVV10, unlike the real metal) and solid I₂.", "The magnetic order is undecided, since no other order was obtained on this structure.", "Occupations of the d shells' natural orbitals, out of 1 for each spin, with U = 2.3 eV on Co: Co, majority 1.00 × 2, 0.99 × 3 and minority 0.99 × 2, 0.18, 0.13, 0.12.", "The electrons with a U may settle in several states, and this is the lowest that a search found in this cell. The orbitals with a U have less symmetry than the starting structure, and the atoms were free to follow.", "The crystal comes out as a metal with its U, which suits insulators: a U favours moments, and an order of charges or orbitals that would open a gap can be missed."]}, "run_times": {"relaxation_and_ground_state": ["The learned potential PET-OMat, first guess at the structure, which DFT may not use (11 atoms): 7 s on 4 vCPUs (AMD EPYC).", "r²SCAN+U+rVV10 single point, 5 runs (11 atoms, spin-polarised): from 89 s (12 k-points, light settings) to 14 min (24 k-points) on 4 vCPUs (Intel Xeon), summing to 26 min.", "r²SCAN+U+rVV10 single point, 61 runs (spin-polarised): from 33 s (11 atoms, 48 k-points, light settings) to 6.4 min (22 atoms, 24 k-points, light settings) on 16 vCPUs, summing to 2.3 h.", "r²SCAN+U+rVV10 search for the lowest filling of the orbitals, 3 runs (11 atoms, spin-polarised, light settings): from 2.0 min (8 k-points) to 7.5 min (9 k-points) on 4 vCPUs (Intel Xeon), summing to 17 min.", "r²SCAN+U+rVV10 relaxation, 17 runs (spin-polarised): from 4.5 min (11 atoms, 256 k-points, 2 steps) to 3.7 h (11 atoms, 96 k-points, 29 steps) on 16 vCPUs, summing to 13 h.", "r²SCAN+U+rVV10 relaxation, 6 runs (22 atoms, spin-polarised): from 25 min (128 k-points, 2 steps) to 83 min (128 k-points, 4 steps) on 32 vCPUs (Intel Xeon), summing to 5.0 h.", "r²SCAN+U+rVV10 relaxation, with its SCF unconverged, 3 runs (spin-polarised): from 17 min (11 atoms, 96 k-points, 7 steps) to 35 min (11 atoms, 96 k-points, 14 steps) on 16 vCPUs (Intel Xeon), summing to 73 min.", "r²SCAN+U+rVV10 relaxation, unfinished (22 atoms, 54 k-points, spin-polarised): 5.0 h on 32 vCPUs (Intel Xeon).", "r²SCAN+U+rVV10 single point with band energies, 2 runs (11 atoms, 180 k-points, spin-polarised): 4.5 min (bands at 22 k-points) and 12 min (bands at 274 k-points) on 16 vCPUs (Intel Xeon).", "r²SCAN+U+rVV10 single point with density of states (11 atoms, 48 k-points, 384-point k-mesh for the density of states, spin-polarised): 3.3 min on 16 vCPUs (Intel Xeon).", "r²SCAN+U+rVV10+SOC single point with density of states (11 atoms, 48 k-points, 384-point k-mesh for the density of states): 21 min on 32 vCPUs (Intel Xeon).", "Together these used 610 vCPU-hours."]}}